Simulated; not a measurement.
{"formula": "NaAlSi3O8", "space_group": "P-1", "property": "dielectric response", "method": {"name": "r²SCAN perturbation theory, at 0 K", "program": "dft", "known_error": "In our tests against measurements, in r²SCAN, electronic permittivities of main-group and closed-shell compounds were typically 4% too high (65 crystals), and static ones under 20 were 4% off (85, mostly measured at room temperature)."}, "notes": ["The indices and the reflectance, at normal incidence, hold well below the gap and above the vibrations, and the polarisability is by Clausius and Mossotti's relation. A single permittivity is a mean over directions, and the single index and the reflectance follow from the mean electronic permittivity. The principal indices are listed lowest first, and the birefringence is their spread.", "Tensors have x along a and y in the plane of a and b, and a Born tensor is that of the atom at its site's listed position, with a row for each direction of the field. An element's sites are numbered in the structure's order.", "The listed frequencies are harmonic, at Γ and transverse, with each degenerate set given once. Stability away from Γ wasn't calculated.", "The remaining notes are on the crystal's structure and ground state.", "The gap in r²SCAN is typically 20 to 30% too narrow, by our tests."], "values": {"static_permittivity": 5.67, "electronic_permittivity": 2.35, "ionic_permittivity": 3.32, "refractive_index": 1.53, "principal_refractive_indices": [1.529, 1.533, 1.54], "birefringence": 0.011, "reflectance_below_the_gap": 0.044, "electronic_polarisability_Å3_per_formula_unit": 12.3, "static_permittivity_tensor": [[5.96, 1.28, -0.36], [1.28, 6.3, -0.51], [-0.36, -0.51, 4.76]], "electronic_permittivity_tensor": [[2.35, 0, 0], [0, 2.36, -0.01], [0, -0.01, 2.34]], "born_charges_e": [{"site": "Na", "mean": 1.14, "tensor": [[1.14, -0.03, 0.01], [-0.04, 1.16, 0], [0.01, 0.01, 1.14]]}, {"site": "Al", "mean": 2.63, "tensor": [[2.86, 0.12, -0.04], [0.07, 2.32, 0.05], [0.05, -0.18, 2.71]]}, {"site": "Si1", "mean": 3.26, "tensor": [[3.46, -0.07, 0.03], [-0.13, 3.29, 0.07], [0.04, 0.35, 3.01]]}, {"site": "Si2", "mean": 3.18, "tensor": [[2.98, -0.02, -0.02], [0.07, 3.44, -0.21], [0.04, -0.03, 3.11]]}, {"site": "Si3", "mean": 3.11, "tensor": [[2.92, 0, 0], [0.04, 3.25, -0.05], [-0.17, -0.25, 3.17]]}, {"site": "O1", "mean": -1.69, "tensor": [[-2.58, -0.16, 0.02], [-0.17, -1.3, 0.07], [-0.05, 0.05, -1.19]]}, {"site": "O2", "mean": -1.64, "tensor": [[-1.86, 0.19, 0.56], [0.17, -1.22, -0.1], [0.47, -0.1, -1.84]]}, {"site": "O3", "mean": -1.66, "tensor": [[-1.1, 0, -0.05], [-0.03, -2.69, 0.07], [-0.03, -0.04, -1.19]]}, {"site": "O4", "mean": -1.73, "tensor": [[-1.87, 0.64, 0.6], [0.68, -1.69, -0.59], [0.63, -0.55, -1.62]]}, {"site": "O5", "mean": -1.61, "tensor": [[-1.17, 0, 0], [0.02, -1.55, 0.38], [-0.04, 0.48, -2.13]]}, {"site": "O6", "mean": -1.68, "tensor": [[-1.07, -0.22, 0.12], [-0.29, -2.28, 0.59], [0.16, 0.55, -1.69]]}, {"site": "O7", "mean": -1.62, "tensor": [[-1.85, -0.34, -0.46], [-0.3, -1.57, -0.26], [-0.34, -0.16, -1.45]]}, {"site": "O8", "mean": -1.68, "tensor": [[-1.86, -0.1, -0.78], [-0.07, -1.17, -0.02], [-0.78, -0.12, -2.02]]}], "infrared_active_frequencies_cm-1": [77, 85, 147, 168, 185, 205, 215, 253, 264, 276, 317, 329, 333, 364, 382, 387, 408, 415, 459, 471, 527, 574, 607, 646, 724, 745, 760, 788, 978, 1008, 1035, 1036, 1099, 1103, 1133, 1167], "permittivity_that_each_adds": [0.12, 0.93, 0.03, 0.08, 0.24, 0.13, 0.01, 0.01, 0.0, 0.01, 0.02, 0.06, 0.06, 0.22, 0.05, 0.1, 0.19, 0.05, 0.06, 0.02, 0.05, 0.18, 0.02, 0.03, 0.03, 0.03, 0.01, 0.02, 0.18, 0.12, 0.08, 0.03, 0.03, 0.02, 0.05, 0.03], "other_optical_frequencies_cm-1": [63, 77, 84, 115, 147, 155, 166, 173, 189, 193, 213, 251, 270, 289, 312, 326, 346, 398, 405, 414, 454, 477, 478, 503, 578, 633, 647, 726, 764, 776, 814, 981, 1010, 1017, 1038, 1057, 1102, 1121, 1162], "highest_polar_longitudinal_frequency_cm-1": 1227}, "measured": ["Measured: refractive index 1.53 (albite, at 589 nm, single value).", "Measured: refractive index 1.529 (albite, average refractive index).", "Measured: refractive index 1.529 (albite, average).", "Measured: size of the birefringence 0.008 (albite).", "Measured: size of the birefringence 0.008 (albite, single crystal, at 589 nm, maximum birefringence).", "Measured: static permittivity 6 (albite, natural mineral, impurities and moisture may affect value)."], "structure": {"cell": {"a": 7.174, "b": 7.429, "c": 7.714, "alpha": 115.16, "beta": 107.47, "gamma": 100.48}, "sites": [["Na", "2i", 0.1448, 0.2747, 0.2521], ["Al", "2i", 0.2077, 0.842, 0.1764], ["Si", "2i", 0.237, 0.1823, 0.8252], ["Si", "2i", 0.3123, 0.5807, 0.7996], ["Si", "2i", 0.3595, 0.7965, 0.5599], ["O", "2i", 0.0338, 0.1225, 0.8656], ["O", "2i", 0.1898, 0.7063, 0.9198], ["O", "2i", 0.2245, 0.3288, 0.7176], ["O", "2i", 0.2599, 0.9683, 0.6704], ["O", "2i", 0.2679, 0.7081, 0.3108], ["O", "2i", 0.278, 0.5902, 0.5848], ["O", "2i", 0.3892, 0.1025, 0.3198], ["O", "2i", 0.4376, 0.317, 0.0538]], "relaxed_in": "r²SCAN", "starting_structure": "a measured one from the Crystallography Open Database"}, "ground_state": {"method": "r²SCAN", "program": "dft", "energy_above_hull_meV_per_atom": 0, "magnetic_order": "none"}, "notes_on_the_results": {"notes": ["Of the 3.32 that the ions add to the mean permittivity, 0.93 comes from the vibration at 85 cm⁻¹ (kinetic energy 85% Na and 11% O). The lowest vibration that adds 0.1 or more is at 77 cm⁻¹ (87% O), and adds 0.12. The polar vibrations' mean frequency, weighted by what each adds and taken over inverse squares, is 139 cm⁻¹.", "The lowest optical vibration's kinetic energy is 46% Na, 42% O and 12% Si, and the highest one's 83% O and 17% Si.", "The structure's symmetry forbids piezoelectricity."]}, "run_times": {"this_property": ["r²SCAN DFPT Γ-point phonons, permittivity and Born charges with their ground state (26 atoms, 36 k-points, further k-points of its own for the field's response): 62 s on 16 vCPUs (AMD EPYC)."]}}